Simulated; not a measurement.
{"formula": "Zr2TiNiPd3As4", "space_group": "Pm", "property": "Bader charges", "method": {"name": "r²SCAN, with Bader's analysis of the density", "program": "our DFT code", "known_error": "In our tests on over 100 crystals, our DFT code's and VASP's mean charges of an element differed by 0.01 e in the median, and by about 0.3 e at most, in perchlorates, where our DFT code's match a calculation with all the electrons."}, "notes": ["Sites are numbered by element in the order of the structure's list, and are given only where an element's atoms differ by 0.05 e or more.", "A Bader charge is not an oxidation state: in a salt it's usually smaller, and in an alloy it also counts how the atoms share the space.", "Our own script averages the atoms' charges, and gives any maximum of the density on a bond between two like atoms of a non-metal or metalloid to those atoms.", "Electrons between the atoms, as in an electride, count as an atom's unless the density has a maximum there."], "values": {"mean_charges_e": {"Zr": 1.69, "Ti": 1.46, "Ni": -0.12, "Pd": -0.5, "As": -0.8}, "charges_of_unlike_sites_e": {"Pd1": -0.37, "Pd2": -0.59, "Pd3": -0.55, "As1": -0.65, "As2": -0.8, "As3": -0.96, "As4": -0.81}, "mean_basin_volumes_Å3": {"Zr": 13.8, "Ti": 10.9, "Ni": 13.2, "Pd": 18.1, "As": 21.0}}, "structure": {"cell": {"a": 6.558, "b": 3.871, "c": 7.474, "beta": 90.55}, "sites": [["Zr", "1a", 0, 0, 0], ["Zr", "1b", 0.4424, 0.5, 0.5153], ["Ti", "1a", 0.5128, 0, 0.1356], ["Ni", "1a", 0.5979, 0, 0.77], ["Pd", "1a", 0.1085, 0, 0.3824], ["Pd", "1b", 0.3441, 0.5, 0.8863], ["Pd", "1b", 0.8111, 0.5, 0.2561], ["As", "1a", 0.2082, 0, 0.7001], ["As", "1a", 0.72, 0, 0.4588], ["As", "1b", 0.233, 0.5, 0.1977], ["As", "1b", 0.7271, 0.5, 0.9179]], "relaxed_in": "r²SCAN", "starting_structure": "a calculated one from the Open Quantum Materials Database"}, "ground_state": {"method": "r²SCAN", "program": "our DFT code", "energy_above_hull_meV_per_atom": 35, "magnetic_order": "none"}, "run_times": {"this_property": ["Our DFT code, r²SCAN single point with Bader charges (11 atoms, 480 k-points): 41 s on 16 vCPUs (Intel Xeon)."]}}